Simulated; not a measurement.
{"what": "The passage of one Rh atom through monolayer h-BN with a single B vacancy.", "series": ["Metals through monolayer h-BN with a single B vacancy (the metal changes)", "Rh through monolayer h-BN with a single B vacancy, under biaxial tension (the strain changes)", "Rh through openings in monolayer h-BN (the opening changes)"], "method": "Plane-wave PAW DFT in our DFT code, with a smooth cutoff about 510 eV, Gaussian smearing of 0.01 eV, a dipole correction and a search for lower electronic states at each minimum and top. Structures, and every value that names no other method, are from r²SCAN+rVV10 on Γ alone, at its own lattice constant. The values of HSE06+rVV10, rev-vdW-DF2, RPBE are single points at those structures, and not their own minima or saddles. HSE06's rVV10 has our DFT code's own fitted damping. RPBE has no dispersion. The periodic cell is neutral, with one guest, and the sheet free-standing, with no substrate, metal film or field. Energies are static, with no zero-point or thermal terms, and with collinear spin and no spin–orbit coupling.", "search": "The learned potential PET-MAD-S 1.6 proposed the structures: it dropped the atom on up to ten spots of each face (or of one, where they're alike) and put it at 16 random places in the sheet, all within 2.3 Å of the defect's middle, and relaxed 14 ways through, of which 2 had their minima relaxed in DFT. The minima and tops given here were then relaxed in r²SCAN+rVV10, with every atom free and the cell fixed, the tops by a climbing elastic band. The atom was also dropped into the widest channel in r²SCAN+rVV10 itself. The path is the lowest over all those hops, which may be joined through copies by symmetry. Hops that looked far lower than the highest weren't climbed. No path was tried on which the atom stays behind in place of one of the sheet's, so a lower route may exist.", "lab_check": "The barriers are unchecked, as we found no measured one for a metal's passage through a known opening. Against related measurements, mostly on supported sheets or bulk crystals, r²SCAN+rVV10 missed two of our marks. Taking a top under the free atom's energy plus 0.3 eV as passable, it gave 4 of 5 reported outcomes (3 of them inferred with DFT's help), but not the only one that was blocked, Au at bilayer silica. For K on graphene it gave a binding 46% (0.46 eV) stronger, and a height just over 7% lower, than those on graphite, against marks of 25% and 7%. It met our marks on 6 bond lengths in graphene's holes (1.2% off on average; 4 are EXAFS fits of N-doped carbon powders) and on adatoms' sites and magnetism (5 of 6 right, but not Co's site).", "known_errors": "The search can miss a lower path or minimum. A second one, with other random starts and twice the effort, moved 5 of 58 random cases' barriers by over 0.1 eV: one down by 0.4 eV (53%), and four up by 8 to 14%. Another learned potential led DFT to a barrier over 0.1 eV lower in 2 of 27 (by 4 to 5%), and to such a deeper minimum in 1 of 28 (by 7% of its binding). Cells about twice as large moved 10 barriers by 0.05 eV on average (1.5% of their mean, but 45% of the smallest), and their binding energies by up to 7%, though the cases that depend most on the k-mesh weren't among them. In 4 cases VASP, on the same structures, differed by up to 0.02 eV in the barrier (at most 8%) and up to 0.13 eV in the binding energy (29% of that one).", "definitions": "A minimum counts if the guest has pulled none of the sheet's atoms from its place and lies within 3.1 Å of the defect's axis, or else only where no other was found. A landing is the lowest such one that an atom dropped from that side relaxed into, which can lie within the sheet, or at which the proposed paths stopped at over 0.5 Å from the middle on that side, if the way from there has the same top. A barrier is the path's top over that landing, so it leaves out the energy to get away again afterwards. The binding energy is the free atom's and the empty sheet's, less that of the deepest minimum that counts, which needn't lie on the path. A height is over the sheet's middle plane, as that lies about the atom. The solid metal is fcc Rh.", "empty_sheet": {"cell": "N36B35", "unstrained_lattice_constant_A": 2.499, "faces_are_alike": true, "widest_straight_channel_radius_to_the_nuclei_A": 1.56, "buckling_A": 0.51, "cell_moment_muB": {"r²SCAN+rVV10": 1.0, "HSE06+rVV10": 1.0, "rev-vdW-DF2": 1.0, "RPBE": 1.0}, "highest_filled_and_lowest_empty_level_from_the_upper_vacuum_eV": {"r²SCAN+rVV10": [-6.07, -4.8], "HSE06+rVV10": [-6.62, -4.47]}, "about": "This is the lowest form that was found from starts near the plain cut. One whose atoms have hopped to other sites could be lower.", "largest_move_as_the_opening_relaxed_A": 0.3}, "free_atom_moment_muB": {"r²SCAN+rVV10": 3.0, "HSE06+rVV10": 3.0, "rev-vdW-DF2": 3.0, "RPBE": 3.0}, "outcome": "In r²SCAN+rVV10 the opening holds the atom 7.5 eV more tightly than the perfect sheet does, so getting away costs more than passing.", "energies": {"barrier_from_above_eV": {"r²SCAN+rVV10": 2.57, "HSE06+rVV10": 2.69, "rev-vdW-DF2": 2.48, "RPBE": 2.64}, "binding_energy_eV": {"r²SCAN+rVV10": 8.48, "HSE06+rVV10": 8.48, "rev-vdW-DF2": 8.99, "RPBE": 7.99}, "top_over_the_free_atom_eV": {"r²SCAN+rVV10": -5.92, "HSE06+rVV10": -5.79, "rev-vdW-DF2": -6.51, "RPBE": -5.34}, "deepest_minimum_over_the_solid_metal_eV": {"r²SCAN+rVV10": -2.69}, "top_over_the_solid_metal_eV": {"r²SCAN+rVV10": -0.13}, "deepest_minimum_over_an_adatom_on_the_perfect_sheet_eV": {"r²SCAN+rVV10": -7.48, "HSE06+rVV10": -7.53, "rev-vdW-DF2": -7.66, "RPBE": -7.39}, "top_over_an_adatom_on_the_perfect_sheet_eV": {"r²SCAN+rVV10": -4.91, "HSE06+rVV10": -4.84, "rev-vdW-DF2": -5.18, "RPBE": -4.75}}, "agreement": {"barrier_from_above": "The 4 functionals span 0.21 eV (8% of r²SCAN+rVV10's value), and agree on the sign.", "binding_energy": "The 4 functionals span 1.00 eV (12% of r²SCAN+rVV10's value), and agree on the sign.", "top_over_the_free_atom": "The 4 functionals span 1.17 eV (20% of r²SCAN+rVV10's value), and agree on the sign."}, "rates": {"about": "log₁₀ of the passages a second of an atom at the upper landing, by Arrhenius's law with an assumed, and not calculated, attempt frequency of 10¹³ per second. It leaves out getting away on the far side, and the atom's leaving by easier ways.", "at_100_C": {"r²SCAN+rVV10": -21.7, "HSE06+rVV10": -23.3, "rev-vdW-DF2": -20.5, "RPBE": -22.7, "spread_in_decades": 2.8}, "at_400_C": {"r²SCAN+rVV10": -6.2, "HSE06+rVV10": -7.1, "rev-vdW-DF2": -5.6, "RPBE": -6.8, "spread_in_decades": 1.6}}, "landing_from_above": {"height_A": 1.24, "nearest_neighbours_A": {"N": [1.89, 1.89, 1.89]}, "guest_hirshfeld_moment_muB": 0.0, "guest_bader_charge_e": 0.9, "largest_move_of_a_sheet_atom_A": 0.93, "cell_moment_muB": {"r²SCAN+rVV10": 0.0, "HSE06+rVV10": 0.0, "rev-vdW-DF2": 0.0, "RPBE": 0.0}, "highest_filled_and_lowest_empty_level_from_the_upper_vacuum_eV": {"r²SCAN+rVV10": [-5.11, -2.88], "HSE06+rVV10": [-5.86, -2.45]}}, "top_of_the_path": {"height_A": 0.09, "nearest_neighbours_A": {"N": [1.82, 1.82, 1.85]}, "guest_hirshfeld_moment_muB": 0.0, "guest_bader_charge_e": 0.81, "largest_move_of_a_sheet_atom_A": 1.15, "cell_moment_muB": {"r²SCAN+rVV10": 0.0, "HSE06+rVV10": 0.0, "rev-vdW-DF2": 0.0, "RPBE": 0.0}, "highest_filled_and_lowest_empty_level_from_the_upper_vacuum_eV": {"r²SCAN+rVV10": [-4.79, -3.46], "HSE06+rVV10": [-5.71, -3.07]}, "energy_of_bending_the_sheet_alone_eV": 0.84}, "path": {"about": "From above to below, in r²SCAN+rVV10. Energies count from the landing from above, and the images' include the smearing's entropy.", "steps": [{"minimum_eV": 0.0, "height_A": 1.24, "nearest_neighbours_A": {"N": [1.89, 1.89, 1.89]}}, {"hop": "climbed", "top_eV": 2.57, "images_height_A": [1.24, 1.2, 1.01, 0.09, -0.94, -1.16, -1.24], "images_eV": [0.0, 0.07, 0.53, 2.57, 0.69, 0.23, 0.0], "images_cell_moment_muB": [0, 0, 0, 0, 0, 0, 0]}, {"minimum_eV": 0.0, "height_A": -1.24, "nearest_neighbours_A": {"N": [1.89, 1.89, 1.89]}}], "crosses_this_far_from_the_axis_A": 0.0}, "structures": {"about": "Cartesian positions in Å, from r²SCAN+rVV10, of the guest and of 24 of the sheet's atoms about its way.", "cell": [[14.996, 0.0, 0.0], [-7.498, 12.987, 0.0], [0.0, 0.0, 14.0]], "empty": ["N 1.34 -0.78 0.00", "B -1.26 2.16 0.10", "N 0.02 1.59 0.26", "N -1.25 3.62 0.09", "B 1.22 -2.18 0.00", "N 2.50 -2.89 0.01", "B 2.50 0.03 0.00", "N 3.75 -0.72 -0.01", "B 1.28 2.18 0.10", "N 2.52 1.46 0.01", "B 0.00 4.34 0.08", "N 1.26 3.63 0.08", "B 3.74 -2.16 0.00", "B 3.76 2.18 0.00", "N -3.76 -0.73 -0.09", "B -3.75 -2.17 -0.08", "N -2.51 -2.91 -0.08", "B -2.50 0.01 -0.10", "N -1.37 -0.81 -0.26", "B -3.75 2.16 0.00", "N -2.50 1.44 0.00", "B 0.00 -4.35 0.00", "B -1.25 -2.20 -0.10", "N -0.01 -2.91 -0.02"], "landing_from_above": ["Rh 0.00 0.00 1.63", "N 1.41 -0.81 0.67", "B -1.26 2.21 0.34", "N 0.00 1.63 0.67", "N -1.26 3.62 0.05", "B 1.28 -2.20 0.34", "N 2.51 -2.90 0.05", "B 2.54 -0.01 0.34", "N 3.77 -0.72 0.05", "B 1.26 2.21 0.34", "N 2.51 1.45 0.31", "B 0.00 4.34 -0.02", "N 1.26 3.62 0.05", "B 3.76 -2.17 -0.02", "B 3.75 2.16 0.09", "N -3.77 -0.72 0.05", "B -3.76 -2.17 -0.02", "N -2.51 -2.90 0.05", "B -2.54 -0.01 0.34", "N -1.41 -0.82 0.67", "B -3.75 2.16 0.09", "N -2.51 1.45 0.31", "B 0.00 -4.33 0.09", "B -1.28 -2.20 0.34", "N 0.00 -2.90 0.31"], "top_of_the_path": ["Rh 0.00 -0.01 0.34", "N 1.55 -0.82 0.87", "B -1.27 2.21 -0.23", "N 0.00 1.62 -0.54", "N -1.26 3.64 -0.24", "B 1.33 -2.21 0.55", "N 2.54 -2.92 0.26", "B 2.61 0.00 0.36", "N 3.82 -0.73 0.14", "B 1.27 2.21 -0.23", "N 2.49 1.43 0.03", "B 0.00 4.35 -0.26", "N 1.26 3.64 -0.24", "B 3.78 -2.18 0.13", "B 3.74 2.16 -0.05", "N -3.82 -0.73 0.15", "B -3.78 -2.18 0.14", "N -2.54 -2.92 0.27", "B -2.61 0.00 0.36", "N -1.55 -0.82 0.87", "B -3.74 2.16 -0.05", "N -2.49 1.43 0.04", "B 0.00 -4.32 0.29", "B -1.33 -2.21 0.55", "N 0.00 -2.88 0.54"]}, "run_times": ["relaxation with r²SCAN+rVV10 in our DFT code (2 atoms): 4 s on 8 vCPUs (AMD EPYC).", "starting structures, relaxed by the learned potential PET-MAD-S 1.6 (71 atoms): 75 s on 4 vCPUs (AMD EPYC).", "r²SCAN+rVV10 relaxations in our DFT code, with searches for lower electronic states, 17 runs (71 to 72 atoms): 71 to 225 s each on 16 vCPUs (AMD EPYC).", "a search for resting places and paths, by the learned potential PET-MAD-S 1.6 (72 atoms): 626 s on 8 vCPUs (AMD EPYC).", "r²SCAN+rVV10 climbing elastic band in our DFT code, with a search for lower electronic states at its top, 2 runs (72 atoms): 359 to 389 s each on 16 vCPUs (AMD EPYC).", "single points in our DFT code, with searches for lower electronic states, by r²SCAN+rVV10, rev-vdW-DF2, RPBE, 4 runs (1 to 72 atoms): 53 to 156 s each on 16 vCPUs (AMD EPYC).", "HSE06+rVV10 single point in our DFT code, started from r²SCAN+rVV10's, with searches for lower electronic states, 4 runs (1 to 72 atoms): 14 to 33 s each on one H200.", "single points in our DFT code, with searches for lower electronic states, by r²SCAN+rVV10 (71 atoms): 55 s on 16 vCPUs (AMD EPYC).", "r²SCAN+rVV10 relaxation of the solid metal in our DFT code (1 atoms): 10 s on 8 vCPUs (AMD EPYC)."]}